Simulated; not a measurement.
{"formula": "Sr2AlGeP", "space_group": "P2_1/m", "property": "point defect", "of": {"defect": "Si on Al's site"}, "method": {"name": "r²SCAN+rVV10 supercell at one k-point, searched from several starting structures in PBEsol, corrected for its size, and set against HSE06's band edges", "program": "VASP 6.6.1, with our DFT code for the band edges and the permittivity, and pydefect 0.10.1 for the correction"}, "notes": ["Charges from +1 to −1 were calculated, in a supercell of 50 atoms whose images lie 10.9 Å apart. There, at one mean-value k-point, away from Γ, VASP relaxed ten defect structures with PBEsol, and then, with r²SCAN+rVV10, the best at each charge that the defect held. A relaxation stops, often at its first step in the second functional, once it is predicted to gain under 4 meV more in the first or 8 meV in the second, and that gain is counted. One that runs out of steps may have up to 50 meV left. The size correction (after Kumagai and Oba) uses a static permittivity of 17 to 22 by axis.", "Only the nearest neighbours are listed, so longer bonds may be left out."], "caution": "Some of these results are doubtful; see the notes after them.", "structure": {"cell": {"a": 7.521, "b": 4.246, "c": 9.296, "beta": 107.16}, "sites": [["Sr", "2e", 0.176, 0.25, 0.4004], ["Sr", "2e", 0.2295, 0.25, 0.9625], ["Al", "2e", 0.5078, 0.25, 0.7311], ["Ge", "2e", 0.6812, 0.25, 0.3031], ["P", "2e", 0.8235, 0.25, 0.8238]], "relaxed_in": "r²SCAN+rVV10", "starting_structure": "a calculated one from the Alexandria database"}, "values": {"host_band_gap_eV": 0.68, "stable_charges": [1, 0], "transition_levels": [{"charges": "+1/0", "above_valence_band_eV": 0.49, "below_conduction_band_eV": 0.19}], "formation_energy_with_fermi_level_at_valence_band_top_eV": {"+1": 0.18, "0": 0.67}, "formation_energy_with_fermi_level_in_mid_gap_eV": 0.52, "growth_for_these_energies": {"favours_the_defect": "most", "chemical_potentials_from_elements_at_0_K_eV": {"Si": -0.3, "Al": -0.23}, "in_equilibrium_with": ["the phases into which the crystal would decompose, in its place", "solid Sr₃Al₂Ge₄ from the Materials Project", "solid SrAlGe (structure by analogy)", "solid SrAlSi"]}, "unpaired_electrons": {"+1": 0, "0": 1}}, "ground_state": {"method": "r²SCAN+rVV10", "program": "our DFT code", "energy_above_hull_meV_per_atom": 47, "magnetic_order": "none"}, "notes_on_the_results": {"notes": ["Aligned by the mean electrostatic potential, HSE06's valence-band top lies 0.20 eV below r²SCAN+rVV10's, and its conduction-band bottom 0.09 eV above r²SCAN+rVV10's, whose gap is 0.40 eV with the supercell's settings. Unless it is said below, a deep level stays put while those edges move, so its depth changes by that edge's shift.", "At a charge of 0 the electron has a wide orbital made of the band's own states, so that electron's energy is counted from the conduction-band bottom, and moves with it from r²SCAN to HSE06.", "At a charge of +1, it has 1 P at 2.18 Å and 2 Ge at 2.43 Å, where Al had 1 P at 2.27 Å and 2 Ge at 2.52 Å. At a charge of 0, with one unpaired electron, it has 1 P at 2.19 Å and 2 Ge at 2.44 Å, where Al had 1 P at 2.27 Å and 2 Ge at 2.52 Å.", "These energies put the crystal 47 meV per atom above its competing phases of other formulas, so it is taken as level with them, which narrows the chemical potentials' range or fixes them.", "The following capture's numbers are only for information, and aren't settled, since a carrier has a wide orbital, which so small a cell confines. At a charge of 0 the defect can capture a hole from the valence-band top, which frees 0.49 eV. The atoms then move, by 1.6 amu^½ Å in mass-weighted distance, and give 0.09 eV to phonons, so the emission peaks at 0.40 eV. Of that relaxation, 0.05 eV is the correction for the cell's size, mostly for the ions' polarisation beyond it. The motion and its forces are only those within the cell. They relax too little within the cell for the phonons' energy to be told from noise, but by a classical estimate the band is 0.16 eV wide at half its height at 300 K. As it came, that energy is 20 meV, for a Huang–Rhys factor of 4.5, which is only for information. The two states' parabolas cross 0.44 eV up, which is the classical barrier to capture without light. Any error in HSE06's gap passes into these energies.", "At a charge of −1 the extra electrons spread widely from each of the search's usual starting structures that settled in PBEsol, whose conduction band lies too low. So four distorted starting structures were relaxed again at a k-point where that band lies 0.36 eV higher. None gave a settled structure with those electrons localised in the gap. A DX centre isn't ruled out.", "With the Fermi level at the valence-band top, the formation energy is 1.37 eV at a charge of −1. By these runs that charge is never stable, and in a larger cell the defect may not keep it.", "The remaining notes are on the crystal's structure and ground state.", "In r²SCAN+rVV10, a gap as narrow as this crystal's is often half the real one, or less."], "on_the_method": {"known_error": "Twenty donors' levels were 0.15 eV from measured ones on average, but the seven deeper than 0.1 eV were 0.4 off and the worst 1.4; formation energies were 0.5 eV off for Schottky and Frenkel pairs, nearly all in halides, and a like calculation of neutral oxygen vacancies was 0.8 eV off."}}, "run_times": {"this_property": ["Our DFT code, r²SCAN single point, 2 runs (10 atoms): 9 s (36 k-points) and 24 s (144 k-points) on 4 vCPUs (AMD EPYC).", "Our DFT code, r²SCAN single point with band energies (10 atoms, 84 k-points, bands at 142 k-points): 16 s on 16 vCPUs (AMD EPYC).", "Our DFT code, r²SCAN single point with band energies, 3 runs (10 atoms, 84 k-points): from 18 s to 19 s (both of those: bands at 30 k-points) on 4 vCPUs (AMD EPYC), summing to 55 s.", "Our DFT code, HSE06 single point with band energies (10 atoms, 48 k-points, bands at 4 k-points): 1.9 min on 16 vCPUs (Intel Xeon).", "Our DFT code, r²SCAN single point with band energies (10 atoms, 72 k-points, bands at 4 k-points): 12 s on 4 vCPUs (Intel Xeon).", "Our DFT code, r²SCAN DFPT Γ-point phonons, permittivity and Born charges with their ground state (10 atoms, 84 k-points, 360-point k-mesh for the density and further k-points of its own for the field's response): 4.4 min on 16 vCPUs (Intel Xeon).", "pydefect, finite-size charge corrections, 12 runs: 2 to 3 s each on 4 vCPUs (AMD EPYC), summing to 31 s.", "Its runs, timed or not, include those on the perfect crystal, and any on an element, but not those behind its hull of competing phases."]}}